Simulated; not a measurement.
{"formula": "La2Au5Zn5", "space_group": "Pmmm", "property": "electric field gradients and quadrupole couplings", "method": {"name": "r²SCAN", "program": "dft", "known_error": "These runs use's own PAW data, which differ from the ground state's."}, "notes": ["The gradients are for atoms at rest. Vzz is the tensor's principal value of largest size. A coupling is the size of eQVzz/h, for the isotope's tabulated quadrupole moment Q (Stone, IAEA, INDC(NDS)-0833, 2021). A site's number counts its element's sites in the structure's order.", "Spin–orbit coupling is left out, which can move the gradients at and beside Au. In our tests it moved some heavy elements' by next to nothing, and Bi's in Bi₂Se₃ by over half."], "caution": "Some of these results are doubtful; see the notes after them.", "structure": {"cell": {"a": 4.459, "b": 5.412, "c": 9.679}, "sites": [["La", "1a", 0, 0, 0], ["La", "1g", 0, 0.5, 0.5], ["Au", "1d", 0.5, 0, 0.5], ["Au", "2q", 0, 0, 0.3186], ["Au", "2r", 0, 0.5, 0.1666], ["Zn", "1f", 0.5, 0.5, 0], ["Zn", "4v", 0.5, 0.2517, 0.2493]], "relaxed_in": "r²SCAN", "starting_structure": "a calculated one from the Alexandria database"}, "values": {"sites": {"La1": {"Vzz_1e21_V_per_m2": 12.8, "asymmetry": 0.01, "isotope": "139La", "quadrupole_coupling_size_MHz": 63.6, "highest_NQR_line_MHz": 13.6}, "La2": {"Vzz_1e21_V_per_m2": 10.2, "asymmetry": 0.0, "isotope": "139La", "quadrupole_coupling_size_MHz": 50.8, "highest_NQR_line_MHz": 10.9}, "Au1": {"Vzz_1e21_V_per_m2": 16.2, "asymmetry": 0.44, "Vzz_axis": "along b", "isotope": "197Au", "quadrupole_coupling_size_MHz": 214, "highest_NQR_line_MHz": 111}, "Au2": {"Vzz_1e21_V_per_m2": -16.9, "asymmetry": 0.54, "Vzz_axis": "along a", "isotope": "197Au", "quadrupole_coupling_size_MHz": 224, "highest_NQR_line_MHz": 117}, "Au3": {"Vzz_1e21_V_per_m2": -14.0, "asymmetry": 0.07, "Vzz_axis": "along a", "isotope": "197Au", "quadrupole_coupling_size_MHz": 185, "highest_NQR_line_MHz": 92.4}, "Zn1": {"Vzz_1e21_V_per_m2": -3.83, "asymmetry": 0.49, "isotope": "67Zn", "quadrupole_coupling_size_MHz": 11.3, "highest_NQR_line_MHz": 3.25}, "Zn2": {"Vzz_1e21_V_per_m2": 3.57, "asymmetry": 0.97, "isotope": "67Zn", "quadrupole_coupling_size_MHz": 10.5, "highest_NQR_line_MHz": 2.8}}}, "ground_state": {"method": "r²SCAN", "program": "dft", "energy_above_hull_meV_per_atom": 30, "magnetic_order": "none"}, "notes_on_the_results": {"notes": ["By Löwdin's projections in the DFT code, Au1's d orbitals hold 9.73 electrons, and dxy + dx²−y² − (dxz + dyz)/2 − dz² is 0.00, with z along the axis of Vzz; Au2's d orbitals hold 9.69 electrons, and dxy + dx²−y² − (dxz + dyz)/2 − dz² is −0.01, with z along the axis of Vzz; Au3's d orbitals hold 9.69 electrons, and dxy + dx²−y² − (dxz + dyz)/2 − dz² is −0.01, with z along the axis of Vzz. These counts move charge from anions to cations, so they compare only between sites with like neighbours, and to about 0.03 electron. A positive imbalance makes Vzz more positive, but uneven p orbitals, which aren't counted, often outweigh it.", "The gradient at Au1, Au2 and Au3 is less sure than the known error says. Those of linear gold(I) were 11 to 38% too small, and those of square-planar gold(III) up to 1.9 mm/s off, most of all where the measured one is near zero.", "At La1, La2, Zn1 and Zn2, a coarser mesh of k-points may change the gradient by up to a quarter, or by 0.04 × 10²¹ V/m² where it is small.", "Where the asymmetry is near 1, Vzz's sign and axis say little."]}, "run_times": {"this_property": ["r²SCAN single point with electric field gradients (12 atoms, 792 k-points): 2.3 min on 4 vCPUs (Intel Xeon).", "r²SCAN single point with electric field gradients on a coarser k-mesh as a check (12 atoms, 392 k-points): 37 s on 4 vCPUs (Intel Xeon).", "r²SCAN single point (12 atoms, 392 k-points): 18 s on 16 vCPUs (AMD EPYC).", "Together these used 16 vCPU-minutes."]}}